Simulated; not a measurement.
{"material": "amorphous SiO₂/largely crystalline HfO₂ with an oxide layer of W, at 10.9×10¹⁴ cations/cm²", "family": "thinner and thicker dipole layers between amorphous silica and largely crystalline hafnia", "design": {"dopant": "W", "codopant": null, "share": 50, "cations": 12}, "added_cations_1e14_per_cm2": {"W": 10.88}, "method": "Learned potentials made this structure. NEP89 quenched the two films, and PET-MAD relaxed them, and then, with every mass set to 25 u, melted the middle of the stack at 5000 K, held it at 3200 K for 4.5 ps, cooled it to 1400 K in 9 ps and then to 100 K, and relaxed it. r²SCAN at 500 eV (PAW, Γ point, dipole correction) then relaxed it for up to 12 steps, towards 0.12 eV/Å. Atoms tagged 0 stayed where the potentials put them, and those tagged 2 moved as one body. The undoped stacks' and crystalline oxides' values were calculated beforehand in the DFT code, with the same PAW files. A threshold shift is the vacuum step of a blank, which is the same stack with a layer of HfO₂, less this stack's. Each film's order is measured by the strongest Bragg peak of its outermost 12 cations, which is 1 in a perfect crystal. With only that many atoms, even a glass has a sizeable peak by chance. They are mostly atoms that are held during the melt, so either film can be less ordered nearer the layer. A cell counts only if a chain of bonds to oxygen joins the silica to the hafnia. By our own rule, a bond is within 1.25 times the sum of two covalent radii, or 3.1 Å for Ag, Cd, Hg, Tl, Pb, Bi and Po. This test wasn't applied to the blank's cells, or to those of the check against measurements. The blank's layer has as many cations as this one. What HSE06 adds to the blank is taken from a blank with eight.", "check_against_measurements": "At this dose the method failed its check. With La, Al and Y, mean shifts from the blank were 0.37 V off, where predicting no shift gives 0.29, though the three came out in the measured order. From the stack with no layer, which wasn't the check's zero, they were 0.20 V off. The measured values were interpolated or scaled from other doses, and the other elements and quantities are unchecked at this one. No measured shift was compared for W.", "limits": "There is no silicon channel, gate metal or fixed charge, and the layer was put at the interface by hand. The potentials have no explicit long-range electrostatics. PET-MAD's energies favour large dipoles more than r²SCAN's do, so it probably exaggerates differences between layers. The slab's free faces can set its gap. The melt's height is fixed by an assumed volume for each oxide, which the added thickness mostly repeats.", "zero_of_the_shifts": "The blank only adds HfO₂ to HfO₂, which should shift nothing, yet its vacuum step lies 0.41 ± 0.05 V from that of the stack with no layer, for an unknown cause. So the zero of these shifts is unsure by about that much, and those from the blank were mostly more negative than the measured ones. This layer's mean shift is negative from the blank and positive from the stack with no layer, so the calculation doesn't show which way it moves a threshold.", "threshold_shift_of_all_cells_V": {"mean": -0.392, "standard_error": 0.086, "cells": 108, "mean_from_the_stack_with_no_layer": 0.01}, "r2SCAN": {"vacuum_step_hafnia_less_silica_eV": -2.218, "slab_gap_eV": 1.768, "highest_filled_state_shares": {"O": 0.96, "Si": 0.04, "Hf": 0.0, "W": 0.01}, "lowest_empty_state_shares": {"O": 0.39, "Si": 0.0, "Hf": 0.03, "W": 0.59}, "threshold_shift_V": 1.134, "largest_force_left_eV_per_angstrom": 0.189, "dopants": {"W": {"effective_coordination_number": 4.58, "oxygen_bond_angstrom": 1.837, "share_of_its_oxygens_on_Si": 0.17, "share_of_its_oxygens_on_Hf": 0.4}}, "strongest_Bragg_peak_of_the_outermost": {"Hf": 1.0, "Si": 0.5}, "fewest_bonds_to_cut_to_part_the_films": 5, "Si_O_Si_bridges": 44, "oxygens_on_one_Si": 8, "O_O_bonds": 0}, "structure_from_the_learned_potentials": {"cell_angstrom": [10.5, 10.5, 33.0], "elements": "O O O Si O O Si O O Si Si Si O O Si Si O Si O Si O Si Si Si O O Si O Si O O O Si Si O O Si O O Si O O Si O O O O O O O O O O Si O Si Si O O Si O O O O O O O O Si O O O O O O O Hf Hf Hf Hf Hf Hf O Hf O Hf O O O O Hf O Hf O O O Hf O O Hf O O O O O O Hf Hf O O O O Hf Hf O O O O O O O O O O Hf O O O O O Hf Hf Hf Hf O Hf O Hf O O O O O Hf O O O O W O W O O O O O W O O O O O W W O O W W O O O W O W O W O W O O O O W O O O O O O O O O", "tags": "100100001000001110111101111100100010100001000010111100110001100001110101211222212111111212221122221122111111212121212111212221212211222212121221111111111111111111111111111111111111111111111111", "positions_angstrom": [[8.437, 1.204, 18.107], [1.394, 6.51, 7.613], [8.62, 4.161, 5.355], [0.619, 6.057, 10.86], [8.257, 10.079, 8.895], [5.277, 7.773, 5.827], [3.845, 8.242, 6.395], [9.301, 0.424, 6.794], [4.661, 8.424, 10.25], [4.896, 7.31, 9.106], [1.675, 0.043, 8.981], [8.517, 4.153, 8.483], [9.757, 8.275, 7.527], [2.667, 0.768, 7.944], [8.088, 10.102, 10.566], [7.125, 2.328, 11.235], [5.762, 2.16, 12.119], [6.628, 7.547, 6.681], [4.558, 5.992, 10.013], [5.232, 9.219, 11.524], [4.054, 2.221, 10.1], [9.353, 7.667, 12.347], [4.367, 3.67, 6.398], [2.681, 7.591, 13.731], [8.233, 1.132, 11.135], [10.231, 4.752, 11.233], [8.612, 4.946, 11.304], [0.382, 7.147, 12.038], [2.022, 5.938, 6.23], [6.277, 7.185, 8.248], [8.956, 8.98, 11.441], [3.202, 4.806, 6.264], [3.911, 0.792, 6.933], [8.727, 9.536, 7.445], [6.556, 2.576, 9.704], [3.847, 7.892, 7.999], [10.38, 6.825, 14.957], [3.892, 2.138, 5.975], [4.679, 3.568, 7.987], [0.535, 7.675, 8.333], [0.061, 2.708, 6.524], [7.882, 3.632, 11.884], [7.195, 4.681, 6.026], [7.486, 8.92, 6.613], [1.434, 8.998, 8.577], [0.747, 5.16, 5.513], [9.468, 7.767, 13.986], [3.81, 9.864, 6.152], [10.498, 6.904, 9.628], [6.551, 9.841, 10.868], [4.5, 5.17, 18.562], [4.229, 10.25, 12.167], [7.202, 4.192, 7.564], [10.064, 4.243, 6.175], [8.348, 6.398, 12.002], [3.588, 5.638, 11.299], [5.148, 2.332, 8.916], [7.341, 6.294, 5.964], [0.371, 0.977, 8.78], [4.256, 2.62, 11.669], [2.136, 0.04, 10.529], [2.702, 7.331, 5.641], [9.688, 4.899, 7.626], [8.979, 2.593, 8.6], [5.714, 4.137, 5.548], [2.116, 5.57, 10.619], [4.139, 4.235, 11.853], [8.142, 5.018, 9.764], [9.943, 1.676, 7.648], [3.35, 6.608, 12.611], [5.21, 1.019, 7.929], [5.673, 8.186, 12.735], [9.914, 0.871, 27.645], [9.452, 7.972, 18.864], [8.227, 9.701, 22.042], [1.165, 3.264, 25.629], [2.917, 4.681, 26.11], [1.164, 2.018, 27.216], [8.17, 7.263, 27.22], [9.926, 5.662, 22.275], [6.416, 4.682, 26.109], [8.274, 3.002, 23.57], [2.808, 4.436, 24.011], [8.251, 8.39, 23.525], [2.433, 9.706, 16.667], [1.223, 8.245, 23.545], [1.025, 9.472, 21.821], [8.176, 8.512, 25.637], [4.616, 4.708, 22.205], [1.166, 5.792, 25.829], [9.917, 9.927, 26.123], [1.168, 8.513, 25.636], [1.238, 2.89, 23.479], [0.902, 1.732, 21.696], [9.92, 8.56, 27.599], [2.916, 8.561, 27.593], [8.166, 2.016, 27.215], [2.914, 3.314, 27.585], [6.213, 7.6, 19.891], [1.246, 2.056, 19.704], [9.915, 3.312, 27.59], [4.665, 0.543, 25.826], [9.892, 4.414, 23.945], [8.304, 1.78, 21.724], [6.374, 9.563, 23.935], [5.284, 9.606, 21.607], [4.503, 8.609, 23.363], [4.625, 2.95, 23.459], [4.668, 5.796, 25.822], [9.92, 1.793, 23.736], [6.413, 3.313, 27.58], [6.476, 4.458, 23.91], [2.914, 9.93, 26.119], [5.805, 9.536, 19.628], [2.921, 6.119, 27.638], [8.116, 4.366, 22.059], [8.168, 0.539, 25.83], [9.98, 9.648, 23.917], [1.115, 6.824, 21.991], [2.866, 9.614, 23.948], [2.915, 0.873, 27.641], [7.185, 3.392, 19.186], [1.164, 0.541, 25.832], [4.663, 3.269, 25.626], [6.415, 9.93, 26.118], [6.58, 1.889, 23.873], [6.417, 6.119, 27.637], [6.763, 0.751, 20.105], [8.172, 3.264, 25.628], [8.168, 5.792, 25.826], [9.943, 0.399, 22.194], [6.504, 0.624, 22.266], [4.664, 2.019, 27.21], [4.669, 7.265, 27.216], [9.916, 6.117, 27.642], [9.917, 4.679, 26.114], [8.499, 2.954, 15.396], [1.168, 7.264, 27.221], [2.985, 7.11, 23.756], [6.418, 8.561, 27.59], [5.058, 1.894, 21.882], [4.667, 8.518, 25.634], [6.413, 0.872, 27.639], [2.775, 5.639, 22.436], [9.933, 9.814, 16.9], [6.903, 7.323, 15.135], [5.218, 9.462, 16.166], [9.922, 7.155, 23.734], [2.645, 5.134, 18.059], [1.465, 6.984, 14.644], [9.118, 9.861, 18.389], [2.631, 0.476, 20.13], [4.091, 9.211, 18.673], [7.16, 9.907, 14.294], [1.164, 1.294, 17.87], [3.391, 8.039, 21.345], [2.305, 9.241, 20.47], [6.285, 5.311, 20.501], [2.997, 6.965, 17.322], [2.152, 8.939, 13.025], [2.351, 4.459, 16.533], [2.938, 1.956, 23.637], [3.788, 8.553, 16.871], [6.51, 5.489, 22.274], [9.577, 5.684, 20.097], [9.859, 2.832, 19.74], [9.963, 3.717, 15.742], [2.228, 0.246, 12.428], [0.768, 2.46, 15.553], [9.81, 4.409, 17.397], [10.023, 6.9, 16.541], [6.03, 8.654, 14.521], [1.464, 8.553, 19.171], [9.701, 6.237, 18.394], [2.301, 3.717, 19.224], [2.065, 1.116, 16.19], [3.834, 7.951, 14.891], [8.176, 2.109, 19.667], [2.339, 0.59, 14.494], [7.745, 5.92, 18.091], [1.074, 5.975, 18.57], [3.518, 1.898, 16.568], [6.085, 6.221, 18.733], [7.998, 6.76, 22.271], [5.443, 7.259, 17.459], [0.574, 0.647, 12.55], [5.707, 6.961, 23.026], [2.986, 1.996, 12.444], [1.186, 4.364, 22.036], [10.084, 5.185, 14.639], [9.918, 0.123, 19.928], [7.362, 9.375, 18.303]]}, "structure_after_r2SCAN": {"cell_angstrom": [10.5, 10.5, 33.0], "elements": "O O O Si O O Si O O Si Si Si O O Si Si O Si O Si O Si Si Si O O Si O Si O O O Si Si O O Si O O Si O O Si O O O O O O O O O O Si O Si Si O O Si O O O O O O O O Si O O O O O O O Hf Hf Hf Hf Hf Hf O Hf O Hf O O O O Hf O Hf O O O Hf O O Hf O O O O O O Hf Hf O O O O Hf Hf O O O O O O O O O O Hf O O O O O Hf Hf Hf Hf O Hf O Hf O O O O O Hf O O O O W O W O O O O O W O O O O O W W O O W W O O O W O W O W O W O O O O W O O O O O O O O O", "tags": "100100001000001110111101111100100010100001000010111100110001100001110101211222212111111212221122221122111111212121212111212221212211222212121221111111111111111111111111111111111111111111111111", "positions_angstrom": [[8.669, 1.278, 17.672], [1.394, 6.51, 7.613], [8.62, 4.161, 5.355], [0.606, 6.036, 10.829], [8.257, 10.079, 8.895], [5.277, 7.773, 5.827], [3.845, 8.242, 6.395], [9.301, 0.424, 6.794], [4.689, 8.396, 10.282], [4.896, 7.31, 9.106], [1.675, 0.043, 8.981], [8.517, 4.153, 8.483], [9.757, 8.275, 7.527], [2.667, 0.768, 7.944], [8.054, 10.174, 10.525], [7.116, 2.357, 11.241], [5.757, 2.175, 12.133], [6.628, 7.547, 6.681], [4.549, 5.973, 9.971], [5.267, 9.267, 11.495], [4.056, 2.213, 10.104], [9.329, 7.713, 12.227], [4.367, 3.67, 6.398], [2.733, 7.642, 13.606], [8.242, 1.178, 11.144], [10.21, 4.746, 11.229], [8.592, 4.962, 11.288], [0.357, 7.16, 11.972], [2.022, 5.938, 6.23], [6.277, 7.185, 8.248], [8.9, 9.019, 11.362], [3.202, 4.806, 6.264], [3.911, 0.792, 6.933], [8.727, 9.536, 7.445], [6.548, 2.596, 9.714], [3.847, 7.892, 7.999], [10.435, 6.873, 14.689], [3.892, 2.138, 5.975], [4.679, 3.568, 7.987], [0.535, 7.675, 8.333], [0.061, 2.708, 6.524], [7.853, 3.67, 11.897], [7.195, 4.681, 6.026], [7.486, 8.92, 6.613], [1.434, 8.998, 8.577], [0.747, 5.16, 5.513], [9.488, 7.884, 13.85], [3.81, 9.864, 6.152], [10.48, 6.872, 9.601], [6.489, 10.002, 10.777], [4.77, 5.367, 17.959], [4.251, 10.205, 12.264], [7.202, 4.192, 7.564], [10.064, 4.243, 6.175], [8.332, 6.431, 11.953], [3.604, 5.635, 11.263], [5.148, 2.332, 8.916], [7.341, 6.294, 5.964], [0.371, 0.977, 8.78], [4.256, 2.624, 11.663], [2.243, 0.03, 10.487], [2.702, 7.331, 5.641], [9.688, 4.899, 7.626], [8.979, 2.593, 8.6], [5.714, 4.137, 5.548], [2.109, 5.557, 10.647], [4.126, 4.236, 11.852], [8.129, 5.024, 9.755], [9.943, 1.676, 7.648], [3.47, 6.669, 12.538], [5.21, 1.019, 7.929], [5.906, 8.3, 12.681], [9.964, 0.874, 27.179], [9.626, 8.047, 18.545], [8.257, 9.687, 21.626], [1.215, 3.268, 25.163], [2.967, 4.685, 25.644], [1.214, 2.022, 26.751], [8.22, 7.267, 26.754], [9.998, 5.664, 21.834], [6.467, 4.686, 25.644], [8.337, 2.947, 23.127], [2.865, 4.443, 23.516], [8.223, 8.348, 23.054], [2.502, 9.851, 16.566], [1.274, 8.258, 23.075], [1.201, 9.538, 21.433], [8.226, 8.516, 25.171], [4.735, 4.848, 21.778], [1.216, 5.795, 25.364], [9.967, 9.931, 25.657], [1.218, 8.517, 25.171], [1.293, 2.898, 23.049], [0.917, 1.748, 21.356], [9.97, 8.563, 27.133], [2.966, 8.565, 27.127], [8.216, 2.02, 26.749], [2.964, 3.318, 27.119], [6.677, 7.717, 19.688], [1.458, 2.366, 19.522], [9.965, 3.316, 27.124], [4.715, 0.547, 25.36], [9.969, 4.386, 23.46], [8.367, 1.767, 21.304], [6.389, 9.626, 23.462], [5.279, 9.658, 21.079], [4.556, 8.605, 22.885], [4.674, 2.979, 22.995], [4.718, 5.799, 25.356], [9.957, 1.761, 23.346], [6.464, 3.316, 27.115], [6.539, 4.486, 23.483], [2.964, 9.933, 25.653], [6.019, 9.484, 19.077], [2.971, 6.122, 27.172], [8.114, 4.343, 21.616], [8.218, 0.543, 25.365], [10.021, 9.615, 23.475], [1.163, 6.807, 21.566], [2.96, 9.615, 23.495], [2.966, 0.877, 27.175], [7.332, 3.382, 18.814], [1.214, 0.545, 25.366], [4.713, 3.273, 25.16], [6.465, 9.934, 25.652], [6.608, 1.903, 23.4], [6.468, 6.123, 27.171], [6.911, 0.696, 19.618], [8.222, 3.268, 25.163], [8.218, 5.796, 25.36], [10.018, 0.335, 21.779], [6.521, 0.638, 21.764], [4.714, 2.023, 26.745], [4.719, 7.269, 26.75], [9.966, 6.121, 27.176], [9.967, 4.683, 25.648], [8.388, 3.053, 15.098], [1.218, 7.268, 26.755], [3.052, 7.095, 23.316], [6.469, 8.565, 27.124], [5.143, 2.002, 21.379], [4.717, 8.521, 25.168], [6.463, 0.876, 27.173], [2.836, 5.683, 21.943], [10.285, 9.963, 16.536], [7.007, 7.634, 15.151], [5.231, 9.763, 15.924], [9.953, 7.157, 23.266], [2.87, 5.284, 17.692], [1.534, 6.965, 14.477], [9.328, 9.936, 17.962], [2.699, 0.714, 19.905], [4.073, 9.432, 18.542], [7.419, 10.133, 14.162], [1.231, 1.529, 17.747], [3.454, 7.984, 20.966], [2.589, 9.417, 20.059], [6.352, 5.37, 20.04], [3.108, 7.144, 17.132], [2.102, 8.935, 12.892], [2.567, 4.553, 16.205], [3.011, 1.966, 23.174], [3.874, 8.731, 16.639], [6.61, 5.51, 21.886], [9.649, 5.686, 19.721], [9.987, 2.895, 19.426], [9.875, 3.781, 15.43], [2.192, 0.257, 12.356], [0.704, 2.543, 15.337], [9.806, 4.481, 17.076], [10.097, 6.978, 16.263], [6.223, 8.949, 14.405], [1.545, 8.818, 18.87], [9.851, 6.319, 18.058], [2.641, 3.962, 18.968], [1.983, 1.216, 16.03], [3.848, 8.086, 14.774], [8.34, 2.105, 19.273], [2.161, 0.55, 14.378], [7.837, 6.062, 17.657], [1.191, 6.017, 18.188], [3.46, 2.009, 16.231], [6.292, 6.389, 18.468], [8.12, 6.721, 21.756], [5.548, 7.784, 17.496], [0.537, 0.66, 12.348], [5.999, 7.047, 22.741], [2.994, 1.98, 12.437], [1.294, 4.31, 21.498], [10.061, 5.261, 14.35], [9.895, 0.128, 19.601], [7.612, 9.444, 17.712]]}, "notes_on_the_results": {"note": "This is one small cell. Its step scatters from cell to cell by 0.6 to 1.2 V, depending on the layer, so only the mean of many is a prediction. A state's shares are as the DFT code divides it among the atoms, and another division would give other shares. In 25 of the 108 cells in the mean, cutting 3 bonds or fewer would part the two films. The other 83 have a mean shift of −0.36 ± 0.10 V."}, "run_times": ["melt and quench of 2 cells with the learned potential PET-MAD, 64 runs (192 atoms): 2,823 to 6,207 s each on 4 vCPUs (AMD EPYC, Intel Xeon).", "r²SCAN relaxation, 128 runs (192 atoms): 179 to 1,510 s each on 16 vCPUs (AMD EPYC, Intel Xeon).", "HSE06 single point, 4 runs (192 atoms): 663 to 1,367 s each on 16 vCPUs (AMD EPYC, Intel Xeon)."]}